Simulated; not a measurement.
{"formula": "Ti2GeO6", "space_group": "P4_2/mnm", "property": "effective masses", "method": {"name": "r²SCAN without spin–orbit coupling or phonons, as the bare bands' conductivity masses, averaged over each edge's carriers at 300 K", "program": "The DFT code and BoltzTraP2 26.3.1"}, "notes": ["A carrier's mass is the harmonic mean over directions.", "The distance to the next band is the least at one k-point, among the states within 0.1 eV of the edge.", "The remaining notes are on the crystal's structure and ground state.", "The gap in r²SCAN is typically 20 to 30% too narrow, by our tests."], "caution": "Some of these results are doubtful; see the notes after them.", "values": {"electron_mass_mₑ": 1.3, "electron_masses_by_direction_mₑ": {"in the ab plane": 3.1, "along c": 0.63}, "electron_density_of_states_mass_mₑ": 1.7, "effective_density_of_conduction_states_at_300_K_per_cm3": 5.8e+19, "conduction_bottom_at": "Γ", "distance_to_the_next_conduction_band_eV": 0.7, "hole_mass_mₑ": 1.8, "hole_masses_by_direction_mₑ": {"in the ab plane": 1.6, "along c": 2.3}, "hole_density_of_states_mass_mₑ": 1.8, "effective_density_of_valence_states_at_300_K_per_cm3": 6.2e+19, "valence_top_at": "Γ", "distance_to_the_next_valence_band_eV": 0.33}, "structure": {"cell": {"a": 4.534, "c": 8.807}, "sites": [["Ti", "4e", 0, 0, 0.3344], ["Ge", "2a", 0, 0, 0], ["O", "4f", 0.2996, 0.2996, 0], ["O", "8j", 0.3077, 0.3077, 0.3385]], "relaxed_in": "r²SCAN", "starting_structure": "a calculated one from the Alexandria database"}, "ground_state": {"method": "r²SCAN", "program": "dft", "energy_above_hull_meV_per_atom": 34, "magnetic_order": "none"}, "notes_on_the_results": {"notes": ["The gap of these bands, 1.77 eV, is well under HSE06's with spin–orbit coupling, 2.98, so their edges may be other states than the real ones, or have other shapes."], "on_the_method": {"known_error": "These bands' gap is far from HSE06's, which our tests don't cover, and a light band's mass can then be off by a factor of two or more."}}, "run_times": {"this_property": ["r²SCAN single point with band energies, 3 runs (18 atoms, 75 k-points): from 6 s (bands at 1 k-point) to 10 s (bands at 40 k-points) on 4 vCPUs (AMD EPYC), summing to 24 s.", "r²SCAN single point with band energies, 4 runs (18 atoms, 75 k-points): from 7 s (bands at 115 k-points) to 13 s (bands at 320 k-points) on 16 vCPUs (AMD EPYC), summing to 36 s.", "BoltzTraP2, band interpolation and Boltzmann transport (18 atoms, 3 bands, 324 irreducible k-points): 8 s on 4 vCPUs (Intel Xeon).", "Together these used 12 vCPU-minutes."]}}